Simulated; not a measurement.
{"formula": "CaTeO4", "space_group": "I4_1/a", "property": "refractive index and optical absorption", "method": {"name": "r²SCAN by independent particles, moved to HSE06's gap, without excitons, local fields, phonons or spin–orbit coupling", "program": "dft", "known_error": "In our tests on 54 crystals with direct gaps over 1.2 eV, it missed the refractive index measured below the gap by 3% on average, while Abbe numbers were about a quarter too high, and absorption near the edge was often only half the measured."}, "notes": ["If p, d or f levels of Te form a band edge, spin–orbit coupling mixes them, which can shrink the spread between polarisations.", "The remaining notes are on the crystal's structure and ground state.", "The gap in r²SCAN is typically 20 to 30% too narrow, by our tests."], "structure": {"origin_choice": 2, "cell": {"a": 5.262, "c": 11.422}, "sites": [["Ca", "4a", 0, 0.25, 0.125], ["Te", "4b", 0, 0.25, 0.625], ["O", "16f", 0.165, 0.0056, 0.7098]], "relaxed_in": "r²SCAN", "starting_structure": "a calculated one from the Open Quantum Materials Database"}, "values": {"refractive_index_at_long_wavelengths": 1.88, "electronic_permittivity": 3.54, "refractive_index_at_589_nm": 1.92, "refractive_index_at_589_nm_by_polarisation": {"across c": 1.93, "along c": 1.9}, "birefringence_at_long_wavelengths": 0.034, "birefringence_at_589_nm": 0.035, "abbe_number": 31, "onset_of_direct_absorption_at_1_per_μm_eV": 4.16, "onset_above_band_gap_eV": 0.02, "onset_of_direct_absorption_at_10_per_μm_eV": 4.69, "direct_absorption_at_589_nm_per_μm": 0, "efficiency_of_an_ideal_solar_cell_0.5_μm_thick_by_direct_absorption_percent": 0.0}, "ground_state": {"method": "r²SCAN", "program": "dft", "energy_above_hull_meV_per_atom": 56, "magnetic_order": "none"}, "notes_on_the_results": {"notes": ["Every transition is moved up by 1.19 eV, which makes the least direct gap 4.14 eV, as in HSE06. That is also its band gap.", "The transition across r²SCAN's least direct gap, at Γ, is allowed: its Kane energy 2|p|²/m is 2.14 eV, as a mean over polarisations (3.2 across c and 0.00 along c). That is summed over the 2 transitions within about 0.03 eV of the lowest. Another strong transition lies only 0.11 eV higher, and isn't counted.", "Some polarisation reaches 1 per μm at 4.15 eV, and at 4.24 eV all of them do, a spread of 0.09 eV. By axis, it is first reached at 4.15 eV across c and 4.24 eV along c.", "Up to 11 eV, the mean ε₂, smoothed by 0.1 eV, has peaks of 2.7 at 5.7 eV, 1.4 at 7.2 eV and 6.4 at 10.1 eV.", "The onsets share the error of HSE06's gap. In our tests on crystals other than halides to which it gave 4 to 6 eV, HSE06 missed 14 measured band gaps by 0.4 eV on average, nearly always too narrow, and 28 edges of absorption by as much, either way.", "The remaining notes are on the crystal's structure and ground state.", "The crystal lies 56 meV per atom above another structure of this formula, one from the Materials Project in space group Pbcn."]}, "run_times": {"this_property": ["HSE06 single point with band energies (12 atoms, 75 k-points, bands at 4 k-points): 15 s on 16 vCPUs (Intel Xeon).", "r²SCAN single point with independent-particle optics (12 atoms, 128 k-points, 96 bands, k·p interpolation between the k-points): 29 s on 4 vCPUs (AMD EPYC).", "r²SCAN single point with independent-particle optics (12 atoms, 128 k-points, 1 k-point for the optics, 30 empty bands): 8 s on 4 vCPUs (AMD EPYC).", "Together these used 6.5 vCPU-minutes."]}}